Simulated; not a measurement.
{"formula": "Zr2Co3Al", "space_group": "P6_3/mmc", "property": "magnetocrystalline anisotropy and orbital moments", "method": {"name": "r²SCAN with spin–orbit coupling, in the projected form, by second variation, summed by tetrahedra, without the spins' canting", "program": "dft", "known_error": "On 20 ferromagnetic metals in our tests, given their measured structures and orders, it had the measured easy direction for 16 and the anisotropy constant within a factor of two for 10, but another order can reverse its sign. r²SCAN has no unique form for spins that can tilt. On 60 random magnets with small cells, in the DFT code but with smearing, older PAW data and coarser k-meshes, the spin–orbit part in its multicollinear form, which we trust less, differed from the projected form's by a median of 21%, and had the other sign for 6."}, "notes": ["The anisotropy is for 0 K, and includes the dipolar energy. We haven't tested the orbital moments against measurements.", "The remaining notes are on the crystal's structure and ground state.", "r²SCAN puts the magnetic metals Cr, Fe and Co too low in energy beside many of their compounds, so one that has been made can seem unstable, most of all where that element is among its competing phases.", "r²SCAN can give a metal moments that are too large, or that the real one lacks, and can choose the wrong order."], "caution": "The crystal's structure or ground state is in some doubt; see the notes after the results.", "values": {"anisotropy_constant_MJ_per_m3": 0.19, "anisotropy_energy_meV_per_magnetic_atom": 0.034, "easy_axis": "b", "hard_axis": "[210]", "direction_is_clear_of_the_k_point_error": true, "spin_magnetisation_T": 0.15, "orbital_moments_μB": {"spins along b": {"Zr": -0.008, "Co": 0.059}, "spins along c": {"Zr": -0.006, "Co": 0.061}}}, "structure": {"cell": {"a": 5.085, "c": 7.776}, "sites": [["Zr", "4f", "1/3", "2/3", 0.0605], ["Co", "6h", 0.8293, 0.6586, 0.25], ["Al", "2a", 0, 0, 0]], "relaxed_in": "r²SCAN", "starting_structure": "a calculated one from the Open Quantum Materials Database"}, "ground_state": {"method": "r²SCAN", "program": "dft", "energy_above_hull_meV_per_atom": 117, "magnetic_order": "ferrimagnetic"}, "notes_on_the_results": {"notes": ["In the calculated order, spins are opposed in 2/3 of the Co–Co pairs at 2.48 Å and in 2/3 at 2.60 Å. The real crystal's pattern can be another.", "Spin–orbit coupling is added to the collinear state by second variation. In r²SCAN the spin moments within atomic spheres are Zr −0.09; Co 1.22 and −0.93 μB.", "The easiest direction is b. Spins along c cost 0.0343 meV per magnetic atom more, and along [210], the hardest, 0.1665. The barrier between the first two is K = 0.189 MJ/m³, to within about 0.015 from the k-points and how they are summed. The order has less symmetry than the crystal, and these directions are for one of its domains.", "In meV per magnetic atom, the energy along c less that along b is made of +0.0260 from spin–orbit coupling in second variation with smearing, +0.0023 from removing the smearing and +0.0060 from the dipolar fields between the atoms (without a sample's shape). Half the change in each element's spin–orbit energy is Zr −0.0064, Co +0.0314, Al +0.0005. That splits what two elements cause together equally between them, and would add up to the first part if second order were exact.", "Orbital moments are means over a site's atoms, projected on orthogonalised (Löwdin) atomic orbitals, in second variation, and positive where parallel to the atom's spin.", "The anisotropy field 2|K|/M would be 3.18 T and the hardness 3.26, but no field, magnetic hardness or energy product is given as a value where μ₀M is under 0.2 T.", "The dipolar part is summed over the spin density of the run without spin–orbit coupling. It leaves out each atom's field on itself, taking an atom to be all the points that lie nearest to it. With touching spheres as the atoms, it would be +0.0062 meV per magnetic atom, in place of +0.0060.", "In its projected form, r²SCAN sees the spin density only along the direction that is being tested, so a tilt of the spins away from that direction has no exchange field. Symmetry lets the spins cant when they lie along some of these directions. The projected form leaves out the energy of that canting, which can exceed the whole anisotropy, and reverse its sign.", "The finest k-mesh has 2,048 points. The directions' energies are summed on it by tetrahedra, which have no smearing but converge more slowly with the k-mesh. The density, the spin and orbital moments and the elements' shares have a Gaussian smearing of 0.1 eV. The PAW data and the cutoff, of 561 eV, are the defaults of the DFT code.", "The remaining notes are on the crystal's structure and ground state.", "In its magnetic order, a distortion strains the crystal by up to 2.1% and shifts atoms by up to 0.01 Å, which is averaged out in the structure that is given."]}, "run_times": {"this_property": ["r²SCAN single point (12 atoms, 256 k-points, spin-polarised): 42 s on 4 vCPUs (Intel Xeon).", "NumPy and SciPy, dipolar sum over the spin density: 7 s on 4 vCPUs (Intel Xeon).", "r²SCAN single point with force-theorem magnetic anisotropy, continued from the converged state (12 atoms, 256 k-points, 2,048-point k-mesh for the non-self-consistent bands, spin-polarised): 5.2 min on 4 vCPUs (Intel Xeon).", "Together these used 24 vCPU-minutes."]}}